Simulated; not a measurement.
{"formula": "Li2Se", "space_group": "Fm-3m", "property": "relaxed structure and ground state", "method": {"name": "r²SCANh", "program": "dft", "in_general": "The crystal is relaxed with density functional theory in a plane-wave PAW code, using r²SCANh, a hybrid of r²SCAN with a tenth of exact exchange, with spin. DFT starts from a learned potential's guess (PET-MAD or PET-OMat) where that lies near the starting structure, and from the starting structure too where the guess goes far. A few collinear magnetic orders are tried wherever a moment survives, and the relaxation keeps the starting symmetry unless such an order lowers it. All this is at 0 K, for perfectly ordered crystals, without zero-point energy, spin–orbit coupling, a Hubbard U or long-range dispersion forces. Here r²SCAN relaxes each crystal first and searches its magnetic orders. r²SCANh then relaxes it again on a coarser k-mesh, and its energy is corrected to the usual mesh by the change that r²SCAN shows between the two. That leaves an error of about 2 meV per atom in an insulator, and up to 20 in a metal. Where both functionals give a crystal no moments and a gap of over 0.15 eV, and r²SCAN shows that the coarser mesh displaces its structure, that is corrected in the same way."}, "values": {"volume_Å3_per_atom": 17.86, "density_g_per_cm3": 2.88, "formation_energy_eV_per_atom": -1.461, "band_gap_eV": 4.0, "least_direct_gap_eV": 4.63, "magnetic_order": "none"}, "structure": {"cell": {"a": 5.985}, "sites": [["Li", "8c", 0.25, 0.25, 0.25], ["Se", "4a", 0, 0, 0]], "relaxed_in": "r²SCANh", "starting_structure": "a measured one from the Crystallography Open Database", "before_relaxation": {"space_group": "Fm-3m", "cell": {"a": 6.005}, "sites": [["Li", "8c", 0.25, 0.25, 0.25], ["Se", "4a", 0, 0, 0]]}}, "measured": ["Measured at an unlisted temperature: a = 6.005 Å (Zintl et al., Zeitschrift für Elektrochemie und angewandte physikalische Chemie 40, 588, 1934; COD 1011373). Cells that old were often given in kX units, and so may be 0.2% too short. The relaxed volume is 1.0% smaller."], "notes_on_the_results": {"notes": ["Relaxed Li₂Se: space group Fm-3m, 3 atoms in the primitive cell, 17.86 Å³ per atom, 2.88 g/cm³", "Neighbours: Li has 4 Se at 2.59 Å [LiSe₄ tetrahedron]. Se has 8 Li at 2.59 Å [SeLi₈ cube]. The shortest Li–Li distance is 2.99 Å.", "Formation energy: −1.461 eV per atom, from bcc Li (space group Im-3m) and trigonal Se (space group P3_121).", "Magnetism: no moments.", "r²SCAN had relaxed the crystal to 17.86 Å³ per atom.", "Band gap (r²SCANh): 4.00 eV, indirect, from Γ to X. The least direct gap is 4.63 eV, at Γ. On this structure r²SCAN's gap is 3.48 eV, and its least direct gap is 4.10 eV."]}, "run_times": {"this_calculation": ["r²SCAN single point, 3 runs (3 atoms): from 3 s (4×4×4 k-mesh) to 5 s (6×6×6 k-mesh, spin-polarised) on 4 vCPUs (Intel Xeon), summing to 12 s.", "r²SCAN relaxation (3 atoms, 6×6×6 k-mesh, 2 steps): 4 s on 4 vCPUs (Intel Xeon).", "r²SCANh relaxation (3 atoms, 4×4×4 k-mesh, 2 steps): 6 s on 16 vCPUs (Intel Xeon).", "r²SCAN single point with band energies, 2 runs (3 atoms, 6×6×6 k-mesh): 3 s (bands at 46 k-points) and 4 s (bands at 6 k-points) on 4 vCPUs (Intel Xeon).", "r²SCANh single point with band energies (3 atoms, 5×5×5 k-mesh, bands at 2 k-points): 5 s on 16 vCPUs (Intel Xeon).", "Together these used 4.5 vCPU-minutes."]}}